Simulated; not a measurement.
{"formula": "SrYIn6", "space_group": "P4/mmm", "property": "plasma frequency and Fermi velocity", "method": {"name": "r²SCAN", "program": "The DFT code and BoltzTraP2 26.3.1", "known_error": "In our tests on 28 metals, its plasma frequencies missed the measured ones by 13% in the median and were mostly too high, most of all in the magnets Fe and FeSn, at 1.7 and 2.6 times the measured."}, "notes": ["BoltzTraP2 interpolated the bands from 1575 irreducible k-points. The sums over the Fermi surface are at 300 K, without spin–orbit coupling. The plasma frequency is Drude's, unscreened. All electrons are taken to have one mean free path λ, which isn't calculated. Correlations that make electrons heavier are left out."], "structure": {"cell": {"a": 4.711, "c": 9.425}, "sites": [["Sr", "1a", 0, 0, 0], ["Y", "1b", 0, 0, 0.5], ["In", "1c", 0.5, 0.5, 0], ["In", "1d", 0.5, 0.5, 0.5], ["In", "4i", 0, 0.5, 0.2585]], "relaxed_in": "r²SCAN", "starting_structure": "a calculated one from the Alexandria database"}, "values": {"plasma_frequency_eV": 5.84, "rms_fermi_velocity_1e5_m_per_s": 8.44, "resistivity_times_mean_free_path_1e-16_ohm_m2": 13.0, "lowest_plasma_frequency_eV": 5.74, "highest_plasma_frequency_eV": 6.04, "resistivity_times_mean_free_path_along_best_axis_1e-16_ohm_m2": 12.4, "resistivity_times_mean_free_path_along_worst_axis_1e-16_ohm_m2": 13.3}, "ground_state": {"method": "r²SCAN", "program": "dft", "energy_above_hull_meV_per_atom": 56, "magnetic_order": "none"}, "notes_on_the_results": {"notes": ["The plasma frequency is 5.74 eV in the ab plane and 6.04 along c, with a root mean square of 5.84. On their own k-mesh, these sums have 0.48 states per eV and atom at the Fermi level.", "The resistivity times λ is 13.3 × 10⁻¹⁶ Ω m² in the ab plane and 12.4 along c, with a harmonic mean of 13.0."]}, "run_times": {"this_property": ["r²SCAN single point with band energies, 2 runs (8 atoms, 216 k-points): 13 s (bands at 50 k-points) and 16 s (bands at 105 k-points) on 4 vCPUs (AMD EPYC).", "r²SCAN single point with band energies, 7 runs (8 atoms, 216 k-points): from 8 s (bands at 252 k-points) to 32 s (bands at 1,575 k-points) on 16 vCPUs (AMD EPYC), summing to 1.7 min.", "BoltzTraP2, band interpolation and Boltzmann transport, 5 runs (8 atoms, 6 bands): from 11 s (50 irreducible k-points) to 22 s (1,575 irreducible k-points) on 4 vCPUs (Intel Xeon), summing to 71 s.", "Together these used 34 vCPU-minutes."]}}